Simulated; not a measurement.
{"formula": "Sr3LaTa3O12", "space_group": "R3m", "property": "Bader charges", "method": {"name": "r²SCAN, with Bader's analysis of the density", "program": "our DFT code", "known_error": "In our tests on over 100 crystals, our DFT code's and VASP's mean charges of an element differed by 0.01 e in the median, and by about 0.3 e at most, in perchlorates, where our DFT code's match a calculation with all the electrons."}, "notes": ["Sites are numbered by element in the order of the structure's list, and are given only where an element's atoms differ by 0.05 e or more.", "A Bader charge is not an oxidation state: in a salt it's usually smaller, and in an alloy it also counts how the atoms share the space.", "Our own script averages the atoms' charges, and gives any maximum of the density on a bond between two like atoms of a non-metal or metalloid to those atoms.", "The values leave out spin–orbit coupling.", "The remaining notes are on the crystal's structure and ground state.", "In a wide-gap oxide of Ti, V, Nb, Ta, Mo or W, the gap in r²SCAN is typically 0 to 15% below the measured edge of absorption, by our tests.", "With spin–orbit coupling a gap in r²SCAN is usually too narrow, so it needn't be nearer the real one than the gap without."], "structure": {"cell": {"a": 5.638, "c": 27.169}, "sites": [["Sr", "3a", 0, 0, 0], ["Sr", "3a", 0, 0, 0.1495], ["Sr", "3a", 0, 0, 0.5722], ["La", "3a", 0, 0, 0.4277], ["Ta", "3a", 0, 0, 0.2852], ["Ta", "3a", 0, 0, 0.7091], ["Ta", "3a", 0, 0, 0.8616], ["O", "9b", 0.1628, 0.8372, 0.4951], ["O", "9b", 0.1663, 0.8337, 0.9103], ["O", "9b", 0.1666, 0.8334, 0.3261], ["O", "9b", 0.1693, 0.8307, 0.7418]], "relaxed_in": "r²SCAN", "starting_structure": "a calculated one from the Materials Project"}, "values": {"mean_charges_e": {"Sr": 1.64, "La": 2.21, "Ta": 2.97, "O": -1.34}, "charges_of_unlike_sites_e": {"Ta1": 3.01, "Ta2": 2.94, "Ta3": 2.97, "O1": -1.3, "O2": -1.38, "O3": -1.38, "O4": -1.3}, "mean_basin_volumes_Å3": {"Sr": 15.9, "La": 18.7, "Ta": 8.9, "O": 13.0}}, "ground_state": {"method": "r²SCAN", "program": "our DFT code", "energy_above_hull_meV_per_atom": 33, "magnetic_order": "none"}, "run_times": {"this_property": ["Our DFT code, r²SCAN single point with Bader charges (19 atoms, 196 k-points): 37 s on 4 vCPUs (AMD EPYC)."]}}